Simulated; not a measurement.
{"series": "Core levels after adsorption of MgCp2 on amorphous SiO₂", "what_changes": "how the surface is ended", "about": "These values are gathered from the members' own records, and the series may have further members that aren't given here. A pair of members is compared in the methods that have both. The methods disagree on it if two put it in opposite orders, each by more than any stated margin, and it's otherwise too close to tell if one is within that margin. Signs are counted likewise. A percentage is null where the mean size is within the margin. Agreement between methods doesn't show that they're right.", "quantities": [{"quantity": "Mg 2p3/2 binding energy from the clean face's vacuum level, in eV", "methods_and_checks": ["Plane-wave PAW DFT in VASP 6.6.1, as the difference of total energies with and without a core hole, corrected on a surface for the hole's periodic images. Each functional takes the same structure, which r²SCAN+rVV10 in our DFT code relaxed, mostly from a learned potential's proposal. Each element's binding energies are tied to one measured line, so the functionals' agreement on their size shows little, and it's their changes between members that test them. The runs have a frozen core, and on our test molecules r²SCAN's 2p shifts of Al, Si, P and S were on average 6 to 7% larger than all-electron PySCF's, by up to 0.6 eV, and some metals' were off by as large a share or more. A small shift whose initial- and final-state parts nearly cancel can be off by a larger one. A member with unlike atoms of an element gives the sort that its note names. Unless the quantity names an element, that atom can be of another element from one member to the next, as the one that binds comes first. Outside metals each face has its own zero, its vacuum level, so a change of binding energy between faces includes that of their potentials, and spectra wouldn't show it as it stands. Members can differ in their site and coverage, and their own records have the known errors."], "members": [{"member": "amorphous SiO₂ with 4.1 OH per nm²", "note": "2p3/2 of Mg in MgCp2, bonded to 6 C, and to 2 O of the surface; its own record has a doubt; its sort is unchecked against measurements", "r²SCAN": 56.26, "HSE06": 56.32, "PBEsol": 56.02}, {"member": "dried amorphous SiO₂, with strained, exposed Si and 1.4 free OH per nm²", "note": "2p3/2 of Mg in MgCp2, bonded to 6 C, and to O of the surface; its own record has a doubt; its sort is unchecked against measurements", "r²SCAN": 57.28, "HSE06": 57.37, "PBEsol": 57.07}], "agreement": {"margin": 0.1, "all methods": {"on_each_member's_sign": {"agree": 2, "disagree": 0}, "on_each_pair's_order": {"agree": 1, "disagree": 0}}, "HSE06 against r²SCAN": {"on_each_member's_sign": {"agree": 2, "disagree": 0}, "on_each_pair's_order": {"agree": 1, "disagree": 0}, "mean_difference": 0.075, "mean_absolute_difference_as_percent_of_the_mean_size": 0.1, "mean_absolute_difference_in_changes_between_members_as_percent_of_their_mean_size": 2.9}, "PBEsol against r²SCAN": {"on_each_member's_sign": {"agree": 2, "disagree": 0}, "on_each_pair's_order": {"agree": 1, "disagree": 0}, "mean_difference": -0.225, "mean_absolute_difference_as_percent_of_the_mean_size": 0.4, "mean_absolute_difference_in_changes_between_members_as_percent_of_their_mean_size": 2.9}}}, {"quantity": "shift from free MgCp2's Mg bonded to 10 C, in eV", "methods_and_checks": ["Plane-wave PAW DFT in VASP 6.6.1, as the difference of total energies with and without a core hole, corrected on a surface for the hole's periodic images. Each functional takes the same structure, which r²SCAN+rVV10 in our DFT code relaxed, mostly from a learned potential's proposal. Each element's binding energies are tied to one measured line, so the functionals' agreement on their size shows little, and it's their changes between members that test them. The runs have a frozen core, and on our test molecules r²SCAN's 2p shifts of Al, Si, P and S were on average 6 to 7% larger than all-electron PySCF's, by up to 0.6 eV, and some metals' were off by as large a share or more. A small shift whose initial- and final-state parts nearly cancel can be off by a larger one. A member with unlike atoms of an element gives the sort that its note names. Unless the quantity names an element, that atom can be of another element from one member to the next, as the one that binds comes first. Outside metals each face has its own zero, its vacuum level, so a change of binding energy between faces includes that of their potentials, and spectra wouldn't show it as it stands. Members can differ in their site and coverage, and their own records have the known errors."], "members": [{"member": "amorphous SiO₂ with 4.1 OH per nm²", "note": "2p3/2 of Mg in MgCp2, bonded to 6 C, and to 2 O of the surface; counted from free MgCp2's Mg bonded to 10 C; its own record has a doubt; its sort is unchecked against measurements", "r²SCAN": -0.4, "HSE06": -0.35, "PBEsol": -0.48}, {"member": "dried amorphous SiO₂, with strained, exposed Si and 1.4 free OH per nm²", "note": "2p3/2 of Mg in MgCp2, bonded to 6 C, and to O of the surface; counted from free MgCp2's Mg bonded to 10 C; its own record has a doubt; its sort is unchecked against measurements", "r²SCAN": 0.62, "HSE06": 0.71, "PBEsol": 0.57}], "agreement": {"margin": 0.1, "all methods": {"on_each_member's_sign": {"agree": 2, "disagree": 0}, "on_each_pair's_order": {"agree": 1, "disagree": 0}}, "HSE06 against r²SCAN": {"on_each_member's_sign": {"agree": 2, "disagree": 0}, "on_each_pair's_order": {"agree": 1, "disagree": 0}, "mean_difference": 0.07, "mean_absolute_difference_as_percent_of_the_mean_size": 13.7, "mean_absolute_difference_in_changes_between_members_as_percent_of_their_mean_size": 3.9}, "PBEsol against r²SCAN": {"on_each_member's_sign": {"agree": 2, "disagree": 0}, "on_each_pair's_order": {"agree": 1, "disagree": 0}, "mean_difference": -0.065, "mean_absolute_difference_as_percent_of_the_mean_size": 12.7, "mean_absolute_difference_in_changes_between_members_as_percent_of_their_mean_size": 2.9}}}, {"quantity": "C 1s binding energy from the clean face's vacuum level, in eV", "methods_and_checks": ["Plane-wave PAW DFT in VASP 6.6.1, as the difference of total energies with and without a core hole, corrected on a surface for the hole's periodic images. Each functional takes the same structure, which r²SCAN+rVV10 in our DFT code relaxed, mostly from a learned potential's proposal. Each element's binding energies are tied to one measured line, so the functionals' agreement on their size shows little, and it's their changes between members that test them. The runs have a frozen core, and on our test molecules r²SCAN's 2p shifts of Al, Si, P and S were on average 6 to 7% larger than all-electron PySCF's, by up to 0.6 eV, and some metals' were off by as large a share or more. A small shift whose initial- and final-state parts nearly cancel can be off by a larger one. A member with unlike atoms of an element gives the sort that its note names. Unless the quantity names an element, that atom can be of another element from one member to the next, as the one that binds comes first. Outside metals each face has its own zero, its vacuum level, so a change of binding energy between faces includes that of their potentials, and spectra wouldn't show it as it stands. Members can differ in their site and coverage, and their own records have the known errors."], "members": [{"member": "amorphous SiO₂ with 4.1 OH per nm²", "note": "1s of C in MgCp2, bonded to H, 2 C and Mg; its own record has a doubt; its sort is unchecked against measurements", "r²SCAN": 289.19, "HSE06": 289.22, "PBEsol": 289.24}, {"member": "dried amorphous SiO₂, with strained, exposed Si and 1.4 free OH per nm²", "note": "1s of C in MgCp2, bonded to H and 2 C, and to Si of the surface; its own record has a doubt; its sort is unchecked against measurements", "r²SCAN": 290.7, "HSE06": 290.79, "PBEsol": 290.79}], "agreement": {"margin": 0.1, "all methods": {"on_each_member's_sign": {"agree": 2, "disagree": 0}, "on_each_pair's_order": {"agree": 1, "disagree": 0}}, "HSE06 against r²SCAN": {"on_each_member's_sign": {"agree": 2, "disagree": 0}, "on_each_pair's_order": {"agree": 1, "disagree": 0}, "mean_difference": 0.06, "mean_absolute_difference_as_percent_of_the_mean_size": 0.0, "mean_absolute_difference_in_changes_between_members_as_percent_of_their_mean_size": 4.0}, "PBEsol against r²SCAN": {"on_each_member's_sign": {"agree": 2, "disagree": 0}, "on_each_pair's_order": {"agree": 1, "disagree": 0}, "mean_difference": 0.07, "mean_absolute_difference_as_percent_of_the_mean_size": 0.0, "mean_absolute_difference_in_changes_between_members_as_percent_of_their_mean_size": 2.6}}}, {"quantity": "shift from free MgCp2's C bonded to H, 2 C and Mg, in eV", "methods_and_checks": ["Plane-wave PAW DFT in VASP 6.6.1, as the difference of total energies with and without a core hole, corrected on a surface for the hole's periodic images. Each functional takes the same structure, which r²SCAN+rVV10 in our DFT code relaxed, mostly from a learned potential's proposal. Each element's binding energies are tied to one measured line, so the functionals' agreement on their size shows little, and it's their changes between members that test them. The runs have a frozen core, and on our test molecules r²SCAN's 2p shifts of Al, Si, P and S were on average 6 to 7% larger than all-electron PySCF's, by up to 0.6 eV, and some metals' were off by as large a share or more. A small shift whose initial- and final-state parts nearly cancel can be off by a larger one. A member with unlike atoms of an element gives the sort that its note names. Unless the quantity names an element, that atom can be of another element from one member to the next, as the one that binds comes first. Outside metals each face has its own zero, its vacuum level, so a change of binding energy between faces includes that of their potentials, and spectra wouldn't show it as it stands. Members can differ in their site and coverage, and their own records have the known errors."], "members": [{"member": "amorphous SiO₂ with 4.1 OH per nm²", "note": "1s of C in MgCp2, bonded to H, 2 C and Mg; counted from free MgCp2's C bonded to H, 2 C and Mg; its own record has a doubt; its sort is unchecked against measurements", "r²SCAN": -0.78, "HSE06": -0.79, "PBEsol": -0.84}, {"member": "dried amorphous SiO₂, with strained, exposed Si and 1.4 free OH per nm²", "note": "1s of C in MgCp2, bonded to H and 2 C, and to Si of the surface; counted from free MgCp2's C bonded to H, 2 C and Mg; its own record has a doubt; its sort is unchecked against measurements", "r²SCAN": 0.73, "HSE06": 0.78, "PBEsol": 0.71}], "agreement": {"margin": 0.1, "all methods": {"on_each_member's_sign": {"agree": 2, "disagree": 0}, "on_each_pair's_order": {"agree": 1, "disagree": 0}}, "HSE06 against r²SCAN": {"on_each_member's_sign": {"agree": 2, "disagree": 0}, "on_each_pair's_order": {"agree": 1, "disagree": 0}, "mean_difference": 0.02, "mean_absolute_difference_as_percent_of_the_mean_size": 4.0, "mean_absolute_difference_in_changes_between_members_as_percent_of_their_mean_size": 4.0}, "PBEsol against r²SCAN": {"on_each_member's_sign": {"agree": 2, "disagree": 0}, "on_each_pair's_order": {"agree": 1, "disagree": 0}, "mean_difference": -0.04, "mean_absolute_difference_as_percent_of_the_mean_size": 5.3, "mean_absolute_difference_in_changes_between_members_as_percent_of_their_mean_size": 2.6}}}, {"quantity": "shift from the substrate's own line, of a surface atom that the species has changed, in eV", "methods_and_checks": ["Plane-wave PAW DFT in VASP 6.6.1, as the difference of total energies with and without a core hole, corrected on a surface for the hole's periodic images. Each functional takes the same structure, which r²SCAN+rVV10 in our DFT code relaxed, mostly from a learned potential's proposal. Each element's binding energies are tied to one measured line, so the functionals' agreement on their size shows little, and it's their changes between members that test them. The runs have a frozen core, and on our test molecules r²SCAN's 2p shifts of Al, Si, P and S were on average 6 to 7% larger than all-electron PySCF's, by up to 0.6 eV, and some metals' were off by as large a share or more. A small shift whose initial- and final-state parts nearly cancel can be off by a larger one. A member with unlike atoms of an element gives the sort that its note names. Unless the quantity names an element, that atom can be of another element from one member to the next, as the one that binds comes first. Outside metals each face has its own zero, its vacuum level, so a change of binding energy between faces includes that of their potentials, and spectra wouldn't show it as it stands. Members can differ in their site and coverage, and their own records have the known errors."], "members": [{"member": "amorphous SiO₂ with 4.1 OH per nm²", "note": "1s of surface O bonded to H and Si, and to Mg of the species; its own record has a doubt; its sort is unchecked against measurements", "r²SCAN": 0.17, "HSE06": 0.18, "PBEsol": 0.15}, {"member": "dried amorphous SiO₂, with strained, exposed Si and 1.4 free OH per nm²", "note": "2p3/2 of surface Si bonded to 4 O, and to C of the species; its own record has a doubt; its sort is unchecked against measurements", "r²SCAN": -0.05, "HSE06": -0.02, "PBEsol": -0.02}], "agreement": {"margin": 0.1, "all methods": {"on_each_member's_sign": {"agree": 1, "disagree": 0, "too_close_to_tell": 1}, "on_each_pair's_order": {"agree": 1, "disagree": 0}}, "HSE06 against r²SCAN": {"on_each_member's_sign": {"agree": 1, "disagree": 0, "too_close_to_tell": 1}, "on_each_pair's_order": {"agree": 1, "disagree": 0}, "mean_difference": 0.02, "mean_absolute_difference_as_percent_of_the_mean_size": 18.2, "mean_absolute_difference_in_changes_between_members_as_percent_of_their_mean_size": 9.1}, "PBEsol against r²SCAN": {"on_each_member's_sign": {"agree": 1, "disagree": 0, "too_close_to_tell": 1}, "on_each_pair's_order": {"agree": 1, "disagree": 0}, "mean_difference": 0.005, "mean_absolute_difference_as_percent_of_the_mean_size": 22.7, "mean_absolute_difference_in_changes_between_members_as_percent_of_their_mean_size": 22.7}}}]}